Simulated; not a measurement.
{"material": "amorphous GaYO₃ on 3C-SiC", "family": "amorphous insulators on silicon, germanium and other cubic channels", "design": {"channel": "3C-SiC", "host": "Ga", "guest": "Y", "share": 0.5, "nitrogen": 0}, "what": "one cell of amorphous GaYO₃", "formula": "Ga22Y22O66", "method": "Quenched from the melt with the learned potential PET-MAD, which also gave the vibrations, and relaxed with its cell in r²SCAN (our DFT code). The gap with vibrations is from one snapshot, so its difference from the gap at rest is noisy. A gap is at Γ. It passes over one filled level for every 20 anions, and up to as many empty ones that are spread over fewer than ten atoms. The optical permittivity is from r²SCAN in VASP.", "check_against_measurements": {"summary": "This method failed its check, against internal photoemission from one group on 12 channels and photoemission from seven groups on silicon. Between channels, a change in the insulator's conduction edge over the channel's valence edge was 0.68 eV off (root mean square), where 0.5 was allowed and predicting no change gives 0.70. A change of insulator was 0.69 eV off for electrons, against 0.64, and 0.87 for holes, against 0.92. Without silica, both were about twice as far off as predicting no change. Against internal photoemission, the conduction edges of insulators other than silica lay 0.5 eV too low on silicon, on average, and 0.5 eV too high on germanium. Barriers for holes were 0.7 eV too high on average, and Al₂O₃'s and HfO₂'s on silicon 0.9 to 2.3 eV too high. Nine of the alloy channels weren't compared, SiGe among them. The channel's gap, which the barrier for electrons subtracts, is unchecked, as are the density, the permittivity and the bonds.", "properties": {}}, "caveats": ["By our own rule, a cell is partly crystallised if its cations' strongest Bragg peak is over half a perfect crystal's. Glassy ones have 0.15 to 0.4 of it, and some lie between.", "The hybrid's gaps of these glasses can miss those of real films by about 2 eV either way. Silica's is 9.9 eV against a measured 8.9 (Afanas'ev and Stesmans, 2000)."], "quench_ps": 14.4, "partly_crystallised": false, "density_g_cm3": 5.194, "optical_permittivity_zz": 3.611, "gap_ev": {"r2scan": 3.546, "hse06": 4.603, "dielectric_dependent_pbe0": 5.592, "dielectric_dependent_pbe0_with_vibrations": 5.214}, "cations": {"Ga": {"anions_around": 4.545, "median_bond_angstrom": 1.891}, "Y": {"anions_around": 6.818, "median_bond_angstrom": 2.343}}, "largest_force_left_ev_angstrom": 0.035, "structure_from_learned_potential": {"lattice_angstrom": [[11.391, 0.0, 0.0], [0.0, 11.391, 0.0], [0.0, 0.0, 11.391]], "sites_fractional": [["Ga", 0.9026, 0.5118, 0.5171], ["O", 0.3951, 0.3019, 0.7176], ["O", 0.5516, 0.6541, 0.5878], ["Y", 0.2592, 0.7714, 0.6339], ["O", 0.5302, 0.1729, 0.8545], ["Y", 0.9192, 0.3339, 0.7711], ["O", 0.1301, 0.9057, 0.5423], ["O", 0.1019, 0.1391, 0.0513], ["Y", 0.2508, 0.4095, 0.8265], ["O", 0.1736, 0.1463, 0.4665], ["O", 0.865, 0.1297, 0.4849], ["O", 0.6027, 0.0867, 0.1274], ["O", 0.4219, 0.0728, 0.4152], ["Y", 0.3417, 0.2218, 0.5347], ["O", 0.6183, 0.9053, 0.786], ["Ga", 0.3576, 0.9325, 0.1129], ["Y", 0.6534, 0.2302, 0.0063], ["Y", 0.9593, 0.2833, 0.1064], ["Y", 0.2502, 0.9693, 0.394], ["O", 0.794, 0.3562, 0.0366], ["Y", 0.0123, 0.0562, 0.5955], ["O", 0.1018, 0.4566, 0.7147], ["O", 0.933, 0.3815, 0.2716], ["Y", 0.686, 0.2959, 0.4968], ["O", 0.3141, 0.5909, 0.5949], ["Ga", 0.494, 0.9975, 0.5435], ["O", 0.1403, 0.9554, 0.2439], ["Ga", 0.7366, 0.5187, 0.7012], ["O", 0.6182, 0.887, 0.53], ["Y", 0.751, 0.7926, 0.6829], ["O", 0.9358, 0.7967, 0.286], ["O", 0.411, 0.7636, 0.7835], ["Y", 0.9124, 0.9375, 0.8916], ["Ga", 0.3819, 0.1383, 0.7973], ["Y", 0.0221, 0.6316, 0.7926], ["O", 0.7194, 0.8482, 0.1318], ["Ga", 0.2062, 0.9156, 0.8891], ["Ga", 0.3138, 0.698, 0.2918], ["O", 0.7611, 0.5786, 0.1775], ["O", 0.0447, 0.1964, 0.7196], ["O", 0.268, 0.633, 0.1473], ["O", 0.3914, 0.8538, 0.5063], ["Ga", 0.5548, 0.3293, 0.7781], ["O", 0.0057, 0.1632, 0.2785], ["O", 0.8532, 0.0016, 0.7136], ["Y", 0.459, 0.4898, 0.4957], ["Ga", 0.0301, 0.039, 0.1609], ["O", 0.5772, 0.4002, 0.9269], ["O", 0.8352, 0.6249, 0.6171], ["O", 0.86, 0.8724, 0.5277], ["Ga", 0.842, 0.138, 0.3146], ["Ga", 0.4828, 0.887, 0.8618], ["O", 0.6533, 0.6275, 0.8018], ["Ga", 0.1721, 0.5093, 0.5713], ["O", 0.395, 0.54, 0.8293], ["O", 0.5967, 0.4325, 0.6587], ["Ga", 0.7113, 0.5855, 0.3361], ["O", 0.4831, 0.3024, 0.1305], ["O", 0.2636, 0.3927, 0.4805], ["O", 0.09, 0.6658, 0.6095], ["O", 0.4492, 0.6415, 0.359], ["Y", 0.6897, 0.0841, 0.759], ["Ga", 0.7855, 0.8395, 0.2838], ["O", 0.177, 0.7447, 0.3562], ["O", 0.8557, 0.1036, 0.1461], ["O", 0.4944, 0.2997, 0.4468], ["Y", 0.007, 0.7672, 0.4656], ["O", 0.5304, 0.5863, 0.066], ["Y", 0.0866, 0.7817, 0.1676], ["Ga", 0.5246, 0.7599, 0.4674], ["O", 0.6585, 0.7418, 0.3426], ["O", 0.31, 0.4221, 0.0183], ["O", 0.7274, 0.2715, 0.7894], ["O", 0.3898, 0.0645, 0.6522], ["O", 0.8534, 0.5077, 0.8287], ["Ga", 0.4994, 0.6283, 0.7421], ["O", 0.0885, 0.008, 0.8379], ["Ga", 0.1693, 0.5054, 0.0969], ["Ga", 0.7541, 0.997, 0.4985], ["O", 0.1793, 0.7721, 0.8175], ["Ga", 0.1003, 0.1699, 0.8763], ["O", 0.0481, 0.4689, 0.4715], ["Ga", 0.4678, 0.4402, 0.0451], ["O", 0.9819, 0.9103, 0.0668], ["O", 0.8708, 0.5982, 0.3833], ["O", 0.2338, 0.8537, 0.0365], ["O", 0.8876, 0.7684, 0.8206], ["Y", 0.2772, 0.2333, 0.084], ["O", 0.3533, 0.9904, 0.8751], ["O", 0.7527, 0.9896, 0.3332], ["Y", 0.3142, 0.6751, 0.9468], ["O", 0.7592, 0.0537, 0.9418], ["O", 0.261, 0.212, 0.8851], ["O", 0.3556, 0.0818, 0.1671], ["O", 0.1541, 0.5634, 0.9363], ["Y", 0.5219, 0.1737, 0.2763], ["O", 0.0291, 0.5873, 0.1405], ["O", 0.8301, 0.3946, 0.5991], ["Ga", 0.7344, 0.0044, 0.0963], ["O", 0.6451, 0.4766, 0.4215], ["O", 0.393, 0.8379, 0.2429], ["Ga", 0.9134, 0.5337, 0.2343], ["O", 0.1566, 0.3594, 0.18], ["O", 0.6364, 0.1041, 0.5667], ["O", 0.4706, 0.8435, 0.0193], ["Y", 0.7252, 0.5251, 0.9811], ["O", 0.0381, 0.3171, 0.9254], ["Y", 0.1009, 0.3129, 0.3678], ["Y", 0.5551, 0.745, 0.1649], ["O", 0.7054, 0.2262, 0.3221]]}, "structure_after_r2scan": {"lattice_angstrom": [[11.015, -0.071, 0.014], [-0.071, 11.535, -0.174], [0.014, -0.174, 11.441]], "sites_fractional": [["Ga", 0.9048, 0.5175, 0.5116], ["O", 0.3933, 0.2925, 0.724], ["O", 0.5656, 0.6619, 0.5852], ["Y", 0.2653, 0.7771, 0.6374], ["O", 0.539, 0.1684, 0.856], ["Y", 0.9301, 0.3211, 0.7548], ["O", 0.1364, 0.9111, 0.5443], ["O", 0.0916, 0.1349, 0.0441], ["Y", 0.2345, 0.3939, 0.8238], ["O", 0.1688, 0.1446, 0.4609], ["O", 0.875, 0.1338, 0.4902], ["O", 0.5921, 0.081, 0.1355], ["O", 0.4222, 0.0695, 0.4199], ["Y", 0.3312, 0.2183, 0.5465], ["O", 0.6314, 0.9128, 0.7829], ["Ga", 0.3656, 0.933, 0.1136], ["Y", 0.6367, 0.2243, 0.0186], ["Y", 0.9558, 0.2808, 0.105], ["Y", 0.2501, 0.9653, 0.3874], ["O", 0.7872, 0.3474, 0.0349], ["Y", 0.0348, 0.0714, 0.5999], ["O", 0.094, 0.4628, 0.7063], ["O", 0.9232, 0.3816, 0.2719], ["Y", 0.6861, 0.2915, 0.5067], ["O", 0.3239, 0.5969, 0.5932], ["Ga", 0.4953, 0.9949, 0.5448], ["O", 0.1255, 0.955, 0.2453], ["Ga", 0.7416, 0.511, 0.7029], ["O", 0.6231, 0.8852, 0.5297], ["Y", 0.7299, 0.7763, 0.6805], ["O", 0.9334, 0.7972, 0.2957], ["O", 0.4221, 0.7541, 0.7838], ["Y", 0.9145, 0.9481, 0.8868], ["Ga", 0.3863, 0.1286, 0.8011], ["Y", 0.0152, 0.6355, 0.7866], ["O", 0.7161, 0.8468, 0.1328], ["Ga", 0.21, 0.9108, 0.8928], ["Ga", 0.3104, 0.6984, 0.2898], ["O", 0.7491, 0.5744, 0.1771], ["O", 0.1181, 0.218, 0.7082], ["O", 0.2643, 0.6339, 0.1444], ["O", 0.3919, 0.8514, 0.5022], ["Ga", 0.5501, 0.3329, 0.7739], ["O", 0.0081, 0.1712, 0.2723], ["O", 0.9006, 0.1125, 0.758], ["Y", 0.4565, 0.4858, 0.4879], ["Ga", 0.0235, 0.0369, 0.1553], ["O", 0.5722, 0.3925, 0.9275], ["O", 0.8449, 0.6229, 0.624], ["O", 0.8683, 0.8984, 0.5744], ["Ga", 0.846, 0.1355, 0.3205], ["Ga", 0.4952, 0.8793, 0.8625], ["O", 0.6541, 0.6221, 0.8029], ["Ga", 0.1753, 0.5155, 0.5709], ["O", 0.3829, 0.5304, 0.822], ["O", 0.5793, 0.4504, 0.6611], ["Ga", 0.7009, 0.5836, 0.3365], ["O", 0.4767, 0.3024, 0.1335], ["O", 0.2645, 0.3908, 0.486], ["O", 0.0951, 0.6728, 0.6059], ["O", 0.446, 0.6368, 0.3553], ["Y", 0.7012, 0.0965, 0.7603], ["Ga", 0.7813, 0.8399, 0.2813], ["O", 0.173, 0.7534, 0.3542], ["O", 0.8523, 0.0936, 0.1518], ["O", 0.4903, 0.2941, 0.4555], ["Y", 0.0059, 0.7786, 0.4753], ["O", 0.52, 0.5839, 0.0552], ["Y", 0.0805, 0.7815, 0.1656], ["Ga", 0.5255, 0.758, 0.4649], ["O", 0.6549, 0.7407, 0.3408], ["O", 0.299, 0.4164, 0.0156], ["O", 0.7133, 0.2856, 0.7456], ["O", 0.3852, 0.0584, 0.6535], ["O", 0.8555, 0.494, 0.828], ["Ga", 0.4962, 0.6085, 0.7317], ["O", 0.1004, 0.0047, 0.8269], ["Ga", 0.163, 0.5055, 0.0914], ["Ga", 0.7597, 0.9986, 0.5044], ["O", 0.1803, 0.7685, 0.8192], ["Ga", 0.1064, 0.164, 0.8682], ["O", 0.0547, 0.483, 0.4596], ["Ga", 0.4596, 0.4363, 0.0441], ["O", 0.9782, 0.9048, 0.0562], ["O", 0.8643, 0.602, 0.3836], ["O", 0.2351, 0.8543, 0.039], ["O", 0.8848, 0.7817, 0.8102], ["Y", 0.2717, 0.2299, 0.0885], ["O", 0.3632, 0.9809, 0.8738], ["O", 0.7608, 0.9858, 0.343], ["Y", 0.3142, 0.6672, 0.9411], ["O", 0.7518, 0.0548, 0.9461], ["O", 0.2723, 0.2012, 0.8988], ["O", 0.3462, 0.0797, 0.1748], ["O", 0.1449, 0.5616, 0.9339], ["Y", 0.5144, 0.1742, 0.2861], ["O", 0.0197, 0.5865, 0.1389], ["O", 0.836, 0.3991, 0.5907], ["Ga", 0.7255, 0.9997, 0.0947], ["O", 0.6438, 0.4685, 0.4173], ["O", 0.3936, 0.8374, 0.2422], ["Ga", 0.9067, 0.531, 0.2364], ["O", 0.1495, 0.3627, 0.1784], ["O", 0.6394, 0.1005, 0.5719], ["O", 0.4809, 0.8436, 0.0202], ["Y", 0.7239, 0.516, 0.9793], ["O", 0.0422, 0.3108, 0.9167], ["Y", 0.0982, 0.3183, 0.3657], ["Y", 0.5525, 0.7364, 0.1614], ["O", 0.7038, 0.2182, 0.3316]]}, "run_times": ["r²SCAN and HSE06 on the channel's crystal in our DFT code (8 atoms): 9 s on 16 vCPUs (AMD EPYC).", "melt, quench and vibrations of the glass with PET-MAD, 6 runs (110 atoms): 2,255 to 2,352 s each on 4 vCPUs (AMD EPYC).", "r²SCAN relaxation of the glass in our DFT code, 6 runs (110 atoms): 158 to 882 s each on 16 vCPUs (AMD EPYC, Intel Xeon).", "levels of the glass in our DFT code, once with HSE06 and twice with dielectric-dependent PBE0, 6 runs (110 atoms): 280 to 1,529 s each on 16 vCPUs (AMD EPYC, Intel Xeon).", "melt and quench of the insulator on the channel with PET-MAD, 10 runs (235 atoms): 532 to 2,068 s each on 16 vCPUs (AMD EPYC, Intel Xeon).", "r²SCAN relaxation of the stack in our DFT code, 10 runs (235 atoms): 98 to 202 s each on 16 vCPUs (AMD EPYC, Intel Xeon)."]}